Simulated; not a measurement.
{"formula": "ZnSiP2", "space_group": "I-42d", "property": "the elastic constants, and the bulk, shear and Young's moduli", "method": {"name": "small strains, starting from the crystal as relaxed in rev-vdW-DF2", "program": "VASP 6.6.1", "run_in": "rev-vdW-DF2", "as_run": ["VASP strained the relaxed crystal, in rev-vdW-DF2."], "in_general": "The cell is strained slightly along each independent direction, its atoms are relaxed, and the elastic constants are read from the stresses, in the ground state's own method and magnetic order. The moduli are Hill's means for a dense polycrystal at 0 K. They say how a perfect crystal gives at first, and nothing of when it yields or breaks. Our DFT code, VASP or ABINIT gives the forces and stresses, and our own scripts fit the constants to them. Outside our DFT code they also relax the atoms, and they correct VASP's stress for its cutoff."}, "notes": ["VASP strained the relaxed crystal, in rev-vdW-DF2."], "values": {"bulk_modulus_in_GPa": 87, "shear_modulus_in_GPa": 54, "Young's_modulus_in_GPa": 135}, "structure": {"cell": {"a": 5.394, "c": 10.504}, "sites": [["Zn", "4a", 0, 0, 0], ["Si", "4b", 0, 0, 0.5], ["P", "8d", 0.2661, 0.25, 0.125]], "relaxed_in": "rev-vdW-DF2", "starting_structure": "a calculated one from the Open Quantum Materials Database"}, "notes_on_the_results": {"notes": ["Elastic constants in GPa (atoms relaxed under strains of about 1%, x along a and y in the plane of a and b): C₁₁ = 137, C₁₂ = 59.3, C₁₃ = 63.8, C₃₃ = 135, C₄₄ = 70.6, C₆₆ = 68.6.", "A polycrystal, by Hill's mean: bulk modulus 87.1 GPa, shear modulus 54.2 GPa, Young's modulus 135 GPa, Poisson's ratio 0.24."]}, "run_times": {"this_calculation": ["The learned potential PET-OMat, finite-difference Hessian to precondition DFT's relaxation, 4 runs (8 atoms): 8 to 9 s each on 4 vCPUs (AMD EPYC), summing to 35 s.", "VASP, rev-vdW-DF2 relaxation in a fixed cell for the elastic constants, 4 runs (8 atoms, 147 k-points): from 79 s to 2.2 min (both of those: 3 steps) on 16 vCPUs, summing to 7.3 min.", "Together these used 2.0 vCPU-hours."]}}